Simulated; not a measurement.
{"step": "AlHI2* → AlI2* + H*", "face": "Al₃Sc(111)", "about": "Part of a network of reactions for the thermal atomic layer deposition of Al3Sc on itself. The slab was cut from the crystal at rev-vdW-DF2's lattice (a = 4.094 Å), and is 7.3 Å thick, with its lowest 50% of atoms held and Al and Sc outermost. In rev-vdW-DF2 it had the lowest surface energy of 9 endings of 5 low-index faces that aren't polar, each in its smallest cell, at chemical potentials midway between those of the film's equilibria with its two neighbouring solids. In rev-vdW-DF2's tests of this slab with Cl, CO and an adatom, a finer k-mesh than the energies' moved an energy of adsorption by up to 0.03 eV (2.3%), a wider cell (where the site was the same) by 0.04 eV (2.8%), and more held layers by 0.11 eV (7.6%), where the percentages are of those energies' mean size.", "method": "Plane-wave PAW DFT in our DFT code. rev-vdW-DF2 made the structures and vibrations, from starts that learned potentials proposed, and r²SCAN+rVV10, optB88-vdW and RPBE are single points on those structures. optB88-vdW is close kin to rev-vdW-DF2, so their agreement shows little, and RPBE has no dispersion, so it binds large fragments too weakly. A star marks what is adsorbed. Each fragment is alone in its cell on a clean face, where a film that grows is crowded and rough. Energies are electronic, with no zero-point energy unless they say so. The slab is Al48Sc16, with its lowest 32 atoms held, in a cell of 1.16 nm² by 25 Å, with a dipole correction. Its k-mesh is 2×2 shifted for structures and 3×3 shifted for energies, which are extrapolated from a Gaussian smearing of 0.2 eV. Each energy had a search for lower electronic states. rev-vdW-DF2's also tested for a magnet, and the other methods have spin only where it found one. Wavenumbers are with the slab held still, so by the reduced mass the stretch of a bond to one of its atoms is too low, by up to about half where that atom is much the lighter. Reactants and products are each at their lowest found, and apart, from runs that aren't among those timed here. Free molecules and solids were relaxed in rev-vdW-DF2 too, in cells and meshes of their own, and each method has one cutoff for them and the slab. Atoms count as bonded within 1.22 times the sum of their covalent radii plus 0.1 Å, and hollows of different stacking aren't told apart.", "search": "The learned potential PET-MAD began 18 scans and 40 guesses with the bonds half made, and refined the lowest, which it also tried at 24 other places. Another learned potential climbed from 32 copies of the lowest tops. DFT tried 3 of the lowest paths, and a lower one may exist. Moves between sites and conformers are taken to be faster than the step. One calculator jumped between all these structures, which is the likely cause of any warning on its trajectory's energy.", "known_errors": ["Against 15 barriers of small molecules on Ru, Rh, Ir and NiAl, derived from measurements (three are those of functionals that match molecular beams, one of them RPBE), the mean absolute error was 0.41 eV (46% of the mean size) in rev-vdW-DF2, 0.50 (55%) in r²SCAN+rVV10, 0.35 (39%) in optB88-vdW and 0.16 (18%) in RPBE. On average rev-vdW-DF2 put the 7 from the gas 0.56 eV (77%) too low, the 5 splittings on the surface 0.29 eV (31%) too low and the 3 recombinations 0.28 eV (22%) too high. In rev-vdW-DF2, 29 differences between them of over 0.2 eV (0.87 on average) were 58% off, and 86% had the right sign. So rev-vdW-DF2 missed our pass mark (0.2 eV and 25%, with differences under 50% off and 85% right in sign). RPBE met it. Trends between faces are barely tested. No measured case had a halogen, a precursor or a large ligand, or was on Mo or a silicide.", "In all 26 whole reactions that were checked against tabulated enthalpies (of metal halides, carbonyls and RuO₄), all four methods put the way from the gaseous precursor to the film too far uphill, by a mean 1.6 to 1.9 eV a molecule (47% to 57% of the mean size). Their spread doesn't show this error, and how it's shared among the steps is unknown.", "A random 162 steps were searched again on PET-MAD alone, about three times as hard and from another seed. In rev-vdW-DF2 its top was over 0.1 eV lower (about 14% of a typical barrier) in 24, and that much higher in 11. Only 10 of the lower ones were converged saddles that lead to the products, and those were at most 0.5 eV lower.", "As a test of the program alone, VASP made r²SCAN+rVV10 single points on the same structures for 1099 steps of smaller fragments without spin. Its barriers differed from our DFT code's by a mean 0.004 eV (0.6% of their mean size), and by at most 0.03."], "outcome": "The top is a saddle that was converged on DFT's forces, with a negative curvature along its mode. DFT relaxations from its two sides gave the structures before and after it. Those could stop at 0.05 eV/Å, so either may be a shelf and no true minimum.", "top_above_the_reactants_eV": {"rev-vdW-DF2": 0.31, "r²SCAN+rVV10": 0.26, "optB88-vdW": 0.32, "RPBE": 0.23, "range": "0.09 eV, 32% of their mean size (0.06 eV without RPBE)"}, "top_above_the_free_molecule_eV": {"rev-vdW-DF2": -1.93, "r²SCAN+rVV10": -2.03, "optB88-vdW": -1.91, "RPBE": -1.0, "range": "1.03 eV, 60% of their mean size (0.12 eV without RPBE)", "signs": "agree"}, "reaction_energy_eV": {"rev-vdW-DF2": -0.15, "r²SCAN+rVV10": -0.22, "optB88-vdW": -0.14, "RPBE": -0.18, "range": "0.08 eV, 46% of their mean size (0.08 eV without RPBE)", "signs": "agree"}, "rates": {"about": "By transition-state theory, at kT/h over the highest in free energy of the top and the two sides, with no tunnelling, diffusion or count of equivalent paths. Where two fragments meet, a constant is per site, and is to be multiplied by both coverages. The adsorbate's atoms vibrate harmonically on a rigid slab, with imaginary modes and those under 50 cm⁻¹ raised to that, which understates the entropy of what is loosely bound.", "°C": [200, 300, 400], "forward": {"rev-vdW-DF2_zero_point_change_to_the_top_eV": -0.07, "rev-vdW-DF2_prefactor_over_the_top_at_300_°C_per_s": "5.7e+12", "log10_rate_constant_per_s": {"rev-vdW-DF2": [10.1, 10.6, 11.0], "r²SCAN+rVV10": [10.7, 11.1, 11.4], "optB88-vdW": [10.0, 10.5, 10.9], "RPBE": [11.0, 11.3, 11.6], "range": [1.0, 0.8, 0.7], "range_without_RPBE": [0.7, 0.6, 0.5]}}, "backward": {"rev-vdW-DF2_zero_point_change_to_the_top_eV": -0.06, "rev-vdW-DF2_prefactor_over_the_top_at_300_°C_per_s": "1.0e+13", "log10_rate_constant_per_s": {"rev-vdW-DF2": [8.7, 9.5, 10.1], "r²SCAN+rVV10": [8.5, 9.3, 9.9], "optB88-vdW": [8.7, 9.5, 10.1], "RPBE": [9.2, 9.9, 10.4], "range": [0.7, 0.6, 0.5], "range_without_RPBE": [0.2, 0.2, 0.2]}}, "from_the_gas": {"about": "Of an ideal gas that is trapped at every collision, and then either leaves or takes this step, on 15 sites a nm².", "collisions_per_site_and_s_at_10_Pa": [4800.0, 4400.0, 4000.0], "log10_chance_per_collision": {"rev-vdW-DF2": [0.0, 0.0, 0.0], "r²SCAN+rVV10": [0.0, 0.0, 0.0], "optB88-vdW": [0.0, 0.0, 0.0], "RPBE": [0.0, 0.0, 0.0], "range": [0.0, 0.0, 0.0], "range_without_RPBE": [0.0, 0.0, 0.0]}}}, "in_rev-vdW-DF2": {"apart": {"AlHI2*": "Al to 2 Al and 1 Sc; I to 1 Al and 1 Sc; I to 1 Sc", "AlI2*": "Al to 2 Al and 1 Sc; I to 1 Sc (×2)", "H*": "H to 2 Al and 1 Sc"}, "along_the_path": {"before": {"eV_against_the_top_on_the_structures_mesh": -0.12, "parting_Al1–H2_Å": 1.7, "bonded": "Al to 2 Al and 1 Sc; H to 1 Al; I to 1 Sc (×2)"}, "top": {"eV_against_the_top_on_the_structures_mesh": 0.0, "parting_Al1–H2_Å": 2.1, "bonded": "Al to 2 Al and 1 Sc; H to 1 Al; I to 1 Sc (×2)"}, "after": {"eV_against_the_top_on_the_structures_mesh": -0.15, "parting_Al1–H2_Å": 2.9, "bonded": "Al to 2 Al and 1 Sc; H to 2 Al and 1 Sc; I to 1 Sc (×2)"}}, "at_the_top": {"bonds_to_the_slab_Å": {"Al1–Al(s)": [2.61, 2.67], "Al1–Sc(s)": [3.0], "H2–Al(s)": [1.83], "I3–Sc(s)": [3.33], "I4–Sc(s)": [3.28]}, "own_bonds_Å": {"Al1–I3": 2.64, "Al1–I4": 2.59}, "bader_charge_e": -1.25, "bader_charges_e": {"Al1": 0.92, "H2": -0.8, "I3": -0.67, "I4": -0.7}, "work_function_eV": {"clean": 4.43, "with_it": 4.5}, "d_band_centre_of_the_bonded_atoms_when_clean_eV": 1.95, "largest_move_of_a_slab_atom_Å": 0.32, "wavenumbers_cm-1": "411i 26 28 29 44 51 90 178 294 302 499 1063", "structure_Å": "Al1 0.00 0.00 1.85; H2 -0.40 1.94 1.14; I3 -2.38 -0.31 2.93; I4 2.03 -0.84 3.23; Sc(s) 2.08 -1.05 -0.03; Al(s) -0.78 -1.25 -0.30; Al(s) 0.81 1.53 -0.17; Sc(s) -3.64 -1.05 -0.06"}}, "notes": ["No barrier was sought between the gas and its adsorbed state."], "run_times": ["a search for a fragment's poses with the learned potential PET-MAD (68 atoms): 377 s on 16 vCPUs (AMD EPYC).", "a search for a step's saddles with the learned potential PET-MAD (68 atoms): 610 s on 16 vCPUs (AMD EPYC).", "rev-vdW-DF2 search for a saddle and its ends in our DFT code, with the learned potential PET-MAD choosing the steps, 2 runs (68 atoms): 255 to 538 s each on 16 vCPUs (AMD EPYC).", "rev-vdW-DF2 relaxation of a slab in our DFT code (64 atoms): 17 s on 16 vCPUs (AMD EPYC).", "rev-vdW-DF2 single point on a slab in our DFT code, with a search for lower electronic states, 3 runs (64 to 68 atoms): 14 to 210 s each on 16 vCPUs (AMD EPYC).", "r²SCAN+rVV10 single point on a slab in our DFT code, with a search for lower electronic states, 2 runs (64 to 68 atoms): 59 to 124 s each on 16 vCPUs (AMD EPYC).", "optB88-vdW single point on a slab in our DFT code, with a search for lower electronic states, 2 runs (64 to 68 atoms): 23 to 39 s each on 16 vCPUs (AMD EPYC).", "RPBE single point on a slab in our DFT code, with a search for lower electronic states, 2 runs (64 to 68 atoms): 12 to 25 s each on 16 vCPUs (AMD EPYC).", "searches for saddles and their ends with a learned potential, and not DFT (68 atoms): 14 s on one shared H100.", "rev-vdW-DF2 force constants of an adsorbate by finite differences in our DFT code (68 atoms): 239 s on 16 vCPUs (AMD EPYC)."]}